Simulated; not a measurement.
{"formula": "NiAu5", "space_group": "Cmmm", "property": "orbital make-up of the electronic states", "method": {"name": "r²SCAN, with Löwdin's projections of the states", "program": "our DFT code", "known_error": "In our tests on 61 crystals, our DFT code and VASP agreed within 0.05 eV on a centre and 1 point on a share nine times in ten, but another choice of orbitals often changes a share by 10 to 60% of itself, and typically moves a centre by 0.1 eV, or by 0.3 for an early metal's d and 0.7 for a metal's p."}, "notes": ["Our DFT code projects the states on free atoms' orbitals, made orthogonal by Löwdin's method, and our own script averages over energy, so counts and shares are approximate.", "A shell's centre is the mean energy of the middle 80% of its filled states, over all its element's atoms, and its marks are the means around their 10% and 90% points. Its count includes its share of the bonds, so a formally empty shell has one too.", "Energies are from the Fermi level, and states are counted down to −12 eV. A shell may have gaps between its marks, so its centre is a mean and needn't be a level. Weight in a distant band can pull a mark far out, and the centre too.", "Densities of states are of both spins, and are converged to about 5%, except beside narrow peaks and in dips. Those at the Fermi level are averaged over about 0.1 eV, so beside a steep edge they take in its tail.", "The rest of the states lies in shells that aren't named, such as most elements' outer s, or in no orbital, as between the atoms. Most metals' empty p shells aren't projected on, so their neighbours' counts and shares take in part of that weight.", "These states are calculated without spin–orbit coupling, which would split Au 5d."], "caution": "The crystal's structure or ground state is in some doubt; see the notes after the results.", "values": {"filled_shells": {"Ni 3d": {"electrons_per_atom": 8.9, "centre_eV": -1.06, "lower_mark_eV": -3.0, "upper_mark_eV": -0.4}, "Au 5d": {"electrons_per_atom": 9.8, "centre_eV": -4.42, "lower_mark_eV": -6.5, "upper_mark_eV": -2.2}}, "states_at_the_fermi_level_per_eV_per_atom": 0.43, "mean_states_per_eV_per_atom_in_ranges_from_the_fermi_level": {"−1.5 to 0 eV": 1.12, "−0.3 to 0 eV": 0.49, "0 to 0.3 eV": 0.38, "0 to 1.5 eV": 0.32}, "shares_at_the_fermi_level_percent": {"Ni 3d": 47, "Au 5d": 19, "the rest": 33}, "states_at_the_fermi_level_per_eV_per_atom_of_its_element": {"Ni 3d": 1.22, "Au 5d": 0.1}}, "structure": {"cell": {"a": 4.084, "b": 12.153, "c": 3.965}, "sites": [["Ni", "2a", 0, 0, 0], ["Au", "2c", 0.5, 0, 0.5], ["Au", "4i", 0, 0.3376, 0], ["Au", "4j", 0, 0.1598, 0.5]], "relaxed_in": "r²SCAN", "starting_structure": "a calculated one from the Alexandria database"}, "ground_state": {"method": "r²SCAN", "program": "our DFT code", "energy_above_hull_meV_per_atom": 66, "magnetic_order": "antiferromagnetic", "kind_of_order_is_decided_in_this_method": false}, "notes_on_the_results": {"notes": ["Within 1.5 eV of the Fermi level the density of states, per eV and atom and averaged over about 0.1 eV, is highest (1.62) at −1.10 eV. It stays above half of that from −1.53 to −0.33 eV, which reaches beyond those 1.5 eV. Within 1.5 eV of the Fermi level it is lowest (0.27) at +1.25 eV.", "The remaining notes are on the crystal's structure and ground state.", "The magnetic order is undecided, since the lowest states are too close to rank with confidence. Only some starts reach its moments, and DFT often gives such a metal moments that the real one lacks, so this one's may not be real."]}, "run_times": {"this_property": ["Our DFT code, r²SCAN single point with density of states (12 atoms, 294 k-points, 1,584-point k-mesh for the density of states, spin-polarised): 4.1 min on 16 vCPUs (Intel Xeon)."]}}